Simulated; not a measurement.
{"formula": "Ba2LaSbO6", "space_group": "R-3", "property": "point defect", "of": {"defect": "Zr on La's site"}, "method": {"name": "DD-RSH-CAM supercell at one k-point, with the atoms held where r²SCAN left them after a search in PBEsol, and corrected for its size", "program": "VASP 6.6.1, with our DFT code for the band gap and the permittivities, and pydefect 0.10.1 for the correction", "known_error": "Seventeen donors' levels were 0.19 eV from measured ones on average, but the six deeper than 0.1 eV were 0.4 off and the worst 1.7."}, "notes": ["Charges from +1 to −3 were calculated, in a supercell of 60 atoms whose images lie 10.5 Å apart. There, at one mean-value k-point, away from Γ, VASP relaxed 14 defect structures with PBEsol, and then, with r²SCAN, the best at each charge that the defect held. A relaxation stops, often at its first step in the second functional, once it is predicted to gain under 4 meV more in the first or 8 meV in the second, and that gain is counted. One that runs out of steps may have up to 50 meV left. The size correction (after Kumagai and Oba) uses a static permittivity of 20 to 27 by axis.", "Where Zr has a partly filled d or f shell, its levels are less sure, since its structures and spins come from semilocal functionals, and a hybrid too can misplace such a shell. Much of the conduction-band bottom lies on La, whose 4f levels r²SCAN misplaces, so the defect's levels are less sure than usual.", "Only the nearest neighbours are listed, so longer bonds may be left out.", "The remaining notes are on the crystal's structure and ground state.", "The gap in r²SCAN is typically 20 to 30% too narrow, by our tests."], "caution": "Some of these results are doubtful; see the notes after them.", "structure": {"cell": {"a": 6.14, "c": 14.852}, "sites": [["Ba", "6c", 0, 0, 0.2517], ["La", "3a", 0, 0, 0], ["Sb", "3b", 0, 0, 0.5], ["O", "18f", 0.031, 0.4669, 0.2441]], "relaxed_in": "r²SCAN", "starting_structure": "a calculated one from the Materials Project"}, "values": {"host_band_gap_eV": 7.23, "stable_charges": [1, -1, -3], "transition_levels": [{"charges": "+1/-1", "above_valence_band_eV": 5.29, "below_conduction_band_eV": 1.95}, {"charges": "-1/-3", "above_valence_band_eV": 5.37, "below_conduction_band_eV": 1.87}]}, "ground_state": {"method": "r²SCAN", "program": "our DFT code", "energy_above_hull_meV_per_atom": 0, "magnetic_order": "none"}, "notes_on_the_results": {"notes": ["VASP then ran DD-RSH-CAM on six of the defect's structures and on the perfect cell, with the atoms held. Those are the states that were stable in r²SCAN or might become so, with any other spin that lay lowest in PBEsol but that neither of the two could hold, and the hybrid hasn't tested any other charge. The valence-band top is the perfect cell's highest level, moved by r²SCAN's step from its k-point to the true top, and the gap of 7.2 eV is DD-RSH-CAM's by our DFT code. These values leave out spin–orbit coupling, which hardly changes the ground state's gap. DD-RSH-CAM's share of exact exchange falls from 100% at short range to 25% at long range, which is the inverse of the crystal's electronic permittivity, and is half way between at 0.3 Å.", "As the Fermi level rises through the gap, the defect's charge goes from +1 to −1, then −3. (+1/−1) lies 5.29 eV above the valence-band top and 1.95 eV below the conduction-band bottom. It takes more than one electron at once (negative U), and there the charge 0 lies 0.63 eV higher. (−1/−3) lies 5.37 eV above the valence-band top and 1.87 eV below the conduction-band bottom. It takes more than one electron at once (negative U), and there the charge −2 lies 0.73 eV higher.", "Counting from the valence-band top, the study from r²SCAN's energies, in HSE06's gap of 5.9 eV, has (+1/−1) at 4.33 eV; (−1/−3) at 4.38 eV. That puts (+1/−1) 1.53 eV and (−1/−3) 1.48 eV below HSE06's conduction-band bottom.", "At a charge of +1, it has 6 O at 2.15 Å, where La had 6 O at 2.37 Å. At a charge of −1, it has 6 O at 1.91 to 2.19 Å, where La had 6 O at 2.37 Å. At a charge of −3, it has 6 O at 1.94 to 2.24 Å, where La had 6 O at 2.37 Å, and 4 O atoms have moved 0.6 to 0.7 Å off their sites.", "At a charge of −1, DD-RSH-CAM leaves a force of 1.3 eV/Å, net of any in the perfect cell, on an atom, so that state might gain up to some tenths of an eV by relaxing.", "In the study in r²SCAN, the last two electrons at a charge of −3 leave the spin as it was, and this Zr's bonds about as long. So they may be a pair that the perfect crystal would trap too, which wasn't calculated, and that charge may not be the defect's own. In our tests on nine oxides of Zn, Cd or main-group metals, DD-RSH-CAM's gap was always wider than the measured one, by 0.7 eV on average. So this gap may be too wide, and levels may lie nearer one edge or both than is given."]}, "run_times": {"this_property": ["Our DFT code, r²SCAN DFPT permittivity and Born charges with their ground state (10 atoms, 4×4×4 k-mesh, further k-points of its own for the field's response): 11 s on 16 vCPUs (AMD EPYC).", "Our DFT code, RPA@r²SCAN dielectric matrix at one q-point with its ground state (10 atoms, 4 k-points, 674 empty bands, 150 eV screening cutoff): 10 s on 16 vCPUs (AMD EPYC).", "Our DFT code, DD-RSH-CAM single point (10 atoms, 3×3×3 k-mesh): 22 s on 16 vCPUs (AMD EPYC).", "Our DFT code, DD-RSH-CAM's screened stand-in single point with band energies (10 atoms, 3×3×3 k-mesh, bands at 1 k-point): 28 s on 16 vCPUs (AMD EPYC).", "Our DFT code, r²SCAN single point (10 atoms, 4×4×4 k-mesh): 7 s on 4 vCPUs (AMD EPYC).", "Our DFT code, HSE06 single point with band energies (10 atoms, 3×3×3 k-mesh, bands at 1 k-point): 16 s on 16 vCPUs (AMD EPYC).", "Our DFT code, r²SCAN single point with band energies (10 atoms, 5×5×5 k-mesh, bands at 4 k-points): 10 s on 4 vCPUs (AMD EPYC).", "Our DFT code, r²SCAN DFPT Γ-point phonons, permittivity and Born charges with their ground state (10 atoms, 4×4×4 k-mesh, further k-points of its own for the field's response): 22 s on 16 vCPUs (AMD EPYC).", "pydefect, finite-size charge corrections, 23 runs: 2 to 3 s each on 4 vCPUs (AMD EPYC), summing to 53 s.", "Its runs, timed or not, include those on the perfect crystal, and the semilocal search for the defect's structures."]}}